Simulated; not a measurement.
{"formula": "Ti3TaIr12", "space_group": "P4/mmm", "property": "relaxed structure and formation energy", "method": {"name": "r²SCAN", "program": "dft", "known_error": "On alloys and other crystals with few anions or none in our tests, it missed measured formation enthalpies by 0.05 eV per atom and volumes by 1.5% on average. Its competing phases and elements may have used any of our builds. Put on one zero, their energies agreed within 0.13 meV per atom in nine of ten, but about one magnetic run in fifty ended in another state."}, "notes": ["A learned potential took the relaxation's first steps, and DFT finished it. No distortion of lower symmetry was looked for, except any that an order of spins or orbitals brings, so the crystal may be unstable against one.", "The values with spin–orbit coupling rest on a further run, with no atom moved. All the others leave it out.", "The hull is built from a list of measured and predicted phases of these elements, in the same method. Most of those were relaxed by a learned potential and then loosely by DFT, which in a few left the potential's cell as it was.", "In our tests the cohesive energies of 22 transition metals missed by 0.4 eV per atom on average, and a compound carries its elements' errors in proportion.", "The states at the Fermi level are averaged over about 0.1 eV.", "A label such as Ti1 counts that element's sites, in the structure's order.", "The formation energy is relative to ω-Ti (lower in r²SCAN than its usual form), bcc Ta and fcc Ir.", "Our list of phases has no other structure of this formula, so none was compared."], "values": {"formation_energy_eV_per_atom": -0.779, "energy_above_hull_meV_per_atom": 0, "cohesive_energy_eV_per_atom": 7.5, "band_gap_eV": 0.0, "states_at_fermi_level_per_eV_per_atom": 0.55, "unenhanced_sommerfeld_coefficient_mJ_per_K2_per_mol_of_atoms": 1.3, "density_g_per_cm3": 18.94, "volume_Å3_per_atom": 14.41, "magnetic_order": "none", "formation_energy_with_spin_orbit_eV_per_atom": -0.774, "band_gap_with_spin_orbit_eV": 0.0, "states_at_fermi_level_with_spin_orbit_per_eV_per_atom": 0.56, "dimensions_of_bonding": 3, "is_polar": false, "nearest_neighbours_Å": {"Ti–Ir": 2.71, "Ir–Ir": 2.73, "Ta–Ir": 2.73}, "neighbours": {"Ti1 and Ti2": "12 Ir at 2.71 to 2.75 Å [cuboctahedron]", "Ta": "12 Ir (4 at 2.73 and 8 at 2.74 Å) [cuboctahedron]", "Ir1, Ir3 and Ir4": "8 Ir at 2.73 Å and 4 Ti at 2.71 to 2.73 Å [cuboctahedron]", "Ir2": "4 Ta at 2.73 Å and 8 Ir at 2.74 Å [cuboctahedron]", "Ir5": "8 Ir (6 at 2.73 and 2 at 2.74 Å), 2 Ta at 2.74 Å and 2 Ti at 2.75 Å [cuboctahedron]"}, "shortest_distances_of_other_pairs_Å": {"Ti–Ti": 3.82, "Ta–Ta": 3.86, "Ti–Ta": 3.9}, "lowest_mixture_of_other_formulas": [{"formula": "TiIr3", "space_group": "Pm-3m", "share_of_atoms": 0.625, "formation_energy_eV_per_atom": -0.782, "structure_is_from": "the Materials Project"}, {"formula": "TiTa2Ir9", "space_group": "P4/mmm", "share_of_atoms": 0.375, "formation_energy_eV_per_atom": -0.769, "structure_is_from": "Alexandria"}], "energy_above_that_mixture_meV_per_atom": -2}, "structure": {"cell": {"a": 3.865, "c": 15.442}, "sites": [["Ti", "1a", 0, 0, 0], ["Ti", "2g", 0, 0, 0.2472], ["Ta", "1b", 0, 0, 0.5], ["Ir", "1c", 0.5, 0.5, 0], ["Ir", "1d", 0.5, 0.5, 0.5], ["Ir", "2h", 0.5, 0.5, 0.2492], ["Ir", "4i", 0, 0.5, 0.1244], ["Ir", "4i", 0, 0.5, 0.3738]], "relaxed_in": "r²SCAN", "before_relaxation": {"source": "a guess, made by putting other elements into another crystal's structure, and relaxing or resizing it with learned potentials", "space_group": "P4/mmm", "cell": {"a": 3.869, "c": 15.465}, "sites": [["Ti", "1a", 0, 0, 0], ["Ti", "2g", 0, 0, 0.2469], ["Ta", "1b", 0, 0, 0.5], ["Ir", "1c", 0.5, 0.5, 0], ["Ir", "1d", 0.5, 0.5, 0.5], ["Ir", "2h", 0.5, 0.5, 0.2492], ["Ir", "4i", 0, 0.5, 0.1244], ["Ir", "4i", 0, 0.5, 0.3734]]}}, "notes_on_the_results": {"notes": ["The relaxed crystal is itself among the listed phases, one built by analogy with a form of Ti₃VIr₁₂.", "No lower state came from starting with parallel spins."]}, "run_times": {"relaxation_and_ground_state": ["The learned potential PET-MAD, first guess at the structure, which DFT may not use (16 atoms): 11 s on 4 vCPUs (AMD EPYC).", "r²SCAN single point, 2 runs (16 atoms): 10 s (36 k-points, spin-polarised) and 12 s (243 k-points, light settings) on 4 vCPUs (AMD EPYC).", "r²SCAN single point, 3 runs (16 atoms): from 9 s (243 k-points, spin-polarised, light settings) to 12 s (864 k-points) on 16 vCPUs (AMD EPYC), summing to 31 s.", "r²SCAN relaxation, 2 runs (16 atoms): 13 s (196 k-points, 4 steps) and 21 s (864 k-points, 3 steps) on 16 vCPUs (AMD EPYC).", "r²SCAN single point with band energies (16 atoms, 196 k-points, bands at 111 k-points): 13 s on 16 vCPUs (AMD EPYC).", "r²SCAN single point with density of states (16 atoms, 98 k-points, 784-point k-mesh for the density of states): 12 s on 16 vCPUs (AMD EPYC).", "r²SCAN+SOC single point with density of states (16 atoms, 98 k-points, 784-point k-mesh for the density of states): 35 s on 16 vCPUs (AMD EPYC).", "Together these used 36 vCPU-minutes."]}}